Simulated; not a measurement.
{"formula": "KGaUCl6", "space_group": "P-31c", "property": "effective masses", "method": {"name": "r²SCAN+U without spin–orbit coupling or phonons, as the bare bands' conductivity masses, averaged over each edge's carriers at 300 K", "program": "The DFT code and BoltzTraP2 26.3.1"}, "notes": ["A carrier's mass is the harmonic mean over directions.", "The distance to the next band is the least at one k-point, among the states within 0.1 eV of the edge.", "A density-of-states mass is that of one band with both spins which would hold as many carriers.", "The moments are held in their order, which a real crystal may have lost at 300 K. Another order, even of nearly the same energy, can halve or double a heavy mass.", "Values are capped at 50 mₑ. A heavier mass is only rough, and the interpolation's noise can make it far too light.", "These masses can depend strongly on the U, and with the same U two codes differed by a quarter in one of our tests. Real carriers in such a crystal may hop as small polarons, which are left out.", "In reality an actinide's 5f bands are much changed by spin–orbit coupling and by correlation, which are left out, so the figures for any edge that is made of them are only a rough guide.", "Coordinates of k are in the reciprocal axes of the conventional cell.", "The remaining notes are on the crystal's structure and ground state.", "The ground state's moments on uranium are the spins alone, without the orbital moments that spin–orbit coupling brings. The real moments on uranium, and their order, may be quite different, or they may vanish.", "In our tests on UO₂, CeO₂ and CeF₃, the gap in r²SCAN+U was about 1 to 3 eV too narrow (against the measured gaps in Chen and Kaltsoyannis, J. Phys. Chem. C 126, 11426, 2022; Lukens et al., Chemical Science, 2023; and Itoh et al., Journal of Luminescence, 2009).", "With spin–orbit coupling a gap in r²SCAN+U is usually too narrow, so it needn't be nearer the real one than the gap without.", "r²SCAN+U can choose the wrong magnetic order, or give one to a crystal that really has none."], "caution": "Some of these results are doubtful; see the notes after them.", "structure": {"cell": {"a": 7.425, "c": 12.717}, "sites": [["K", "2b", 0, 0, 0], ["Ga", "2c", "1/3", "2/3", 0.25], ["U", "2d", "2/3", "1/3", 0.25], ["Cl", "12i", 0.0359, 0.3801, 0.6316]], "relaxed_in": "r²SCAN+U (U = 1 eV on uranium)", "starting_structure": "a calculated one from the Alexandria database"}, "values": {"electron_mass_mₑ": "over 50", "electron_masses_by_direction_mₑ": {"in the ab plane": "over 50", "along c": "over 50"}, "electron_density_of_states_mass_mₑ": 24, "effective_density_of_conduction_states_at_300_K_per_cm3": 3e+21, "conduction_bottom_at": "near k = (0.33, 0.33, 0.12)", "distance_to_the_next_conduction_band_of_its_spin_eV": 0.0, "distance_to_the_conduction_bottom_of_the_other_spin_eV": 0.89, "hole_mass_mₑ": 5.7, "hole_masses_by_direction_mₑ": {"in the ab plane": 3.9, "along c": "over 50"}, "hole_density_of_states_mass_mₑ": 4.3, "effective_density_of_valence_states_at_300_K_per_cm3": 2.2e+20, "valence_top_at": "Γ", "distance_to_the_next_valence_band_of_its_spin_eV": 0.0, "distance_to_the_valence_top_of_the_other_spin_eV": 0.53}, "ground_state": {"method": "r²SCAN+U", "program": "dft", "energy_above_hull_meV_per_atom": 118, "magnetic_order": "ferromagnetic", "kind_of_order_is_decided_in_this_method": false}, "notes_on_the_results": {"notes": ["Electrons, whose edge lies at a point near k = (0.33, 0.33, 0.12): 250 mₑ in the ab plane and 270 along c, with a harmonic mean of 260. Their density-of-states mass, that of one band with both spins which would hold as many carriers as all their valleys do, is 24.2 mₑ. At the edge's own wavevector, the next band of its spin lies 0.02 eV higher. Among the states within 0.1 eV of the edge, that vertical distance falls to zero. The other spin's edge lies about 0.89 eV higher.", "Holes, whose edge lies at Γ: 3.90 mₑ in the ab plane and 99 along c, with a harmonic mean of 5.73. Their density-of-states mass, that of one band with both spins which would hold as many carriers as all their valleys do, is 4.29 mₑ. At the edge's own wavevector, the next band of its spin lies 0.03 eV lower. Among the states within 0.1 eV of the edge, that vertical distance falls to zero. The other spin's edge lies about 0.53 eV lower.", "The gap of these bands, 1.73 eV, is well under HSE06's, 3.01, so their edges may be other states than the real ones, or have other shapes.", "The remaining notes are on the crystal's structure and ground state.", "The magnetic order is undecided, since the lowest states are too close to rank with confidence. The spins lie 7.4 Å or more apart and hardly couple, so they would be paramagnetic at all but the lowest temperatures."], "on_the_method": {"known_error": "We have no test on magnets or on bands as narrow as its electrons' and holes', whose masses depend strongly on the functional and the U, and whose real carriers often hop as small polarons."}}, "run_times": {"this_property": ["r²SCAN+U single point with band energies, 4 runs (18 atoms, 75 k-points, spin-polarised): from 19 s (bands at 24 k-points) to 2.2 min (bands at 320 k-points) on 16 vCPUs, summing to 5.0 min.", "BoltzTraP2, band interpolation and Boltzmann transport (18 atoms, 8 bands, 40 irreducible k-points): 4 s on 4 vCPUs (AMD EPYC).", "Together these used 80 vCPU-minutes."]}}